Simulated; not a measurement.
{"formula": "Li2CuNiF6", "space_group": "P2_1/c", "property": "magnetic ordering temperature, exchange couplings and magnons", "method": {"name": "r²SCAN+U (U = 3 eV on Cu and 2.4 eV on Ni) fit to collinear orders' energies, with a classical Monte Carlo", "program": "The DFT code and UppASD 6.0.2", "known_error": "On oxides and fluorides with a U it was mostly too low, and came within a quarter of the measured ordering temperature for 7 of 9 in our first test but only 1 of 11 in a second, where it gave 0.1 to 2 times the measured one, and it was far too high for a ferromagnetic iodide."}, "notes": ["These values belong to the calculated collinear order, which may well not be the real one, and another order would have others.", "The couplings are from the energies of collinear orders, with the relaxed crystal held. 15 runs were made, in cells of up to 40 atoms. The k-meshes have 30 to 60 points.", "The Curie–Weiss temperature is much rougher than an ordering temperature, and can have the wrong sign where couplings compete.", "With a U the couplings and magnons may still be too strong. Classical spins order too low, which can hide that in the temperature.", "The remaining notes are on the crystal's structure and ground state.", "In our tests on five chlorides and bromides, the gap in r²SCAN with a U was up to 1.5 eV too narrow. We have tested no fluoride, whose gap may be several eV too narrow.", "r²SCAN+U can choose the wrong magnetic order, or give one to a crystal that really has none.", "Where Cu is beyond divalent, the gap and the moments can be false: r²SCAN with a U gave both to LaCuO₃, whose films are paramagnetic metals (Wang et al., arXiv:2504.07369, 2025)."], "caution": "The crystal's structure or ground state is in some doubt; see the notes after the results.", "structure": {"cell": {"a": 4.993, "b": 5.13, "c": 9.191, "beta": 121.53}, "sites": [["Li", "4e", 0.2482, 0.0341, 0.7396], ["Cu", "2a", 0, 0, 0], ["Ni", "2d", 0.5, 0, 0.5], ["F", "4e", 0.0956, 0.1792, 0.436], ["F", "4e", 0.2377, 0.6728, 0.4127], ["F", "4e", 0.4102, 0.1062, 0.2694]], "relaxed_in": "r²SCAN+U (U = 3 eV on Cu and 2.4 eV on Ni)", "starting_structure": "a calculated one from the Alexandria database"}, "values": {"neel_temperature_K": null}, "ground_state": {"method": "r²SCAN+U", "program": "dft", "energy_above_hull_meV_per_atom": 23, "magnetic_order": "antiferromagnetic", "kind_of_order_is_decided_in_this_method": false}, "notes_on_the_results": {"notes": ["Without a U, this fit gave KCuF₃ five times its measured temperature, so with spins on Cu none of the figures below is given as a value.", "They are fitted to E = −Σ J e·e over pairs of unit vectors, so a positive J favours parallel spins. There are 7 couplings, out to 5.1 Å, which take in those of longer bonds. Of the couplings, 3 are too small to tell from none, and taken as none. The fit misses the energies by 0.04 meV per spin, where those energies span 18 meV per spin. The spins are Cu 1.0 and Ni 2.0 μB, by the orders' net moments.", "The chief couplings in meV, each with the first atom's number of such neighbours and how their spins lie: Cu–Ni −5.12 (2 at 3.58 Å, opposed), −3.79 (2 at 3.58 Å, opposed), +0.18 (2 at 3.92 Å, parallel); Cu–Cu −0.11 (2 at 5.13 Å, parallel).", "All of one atom's couplings add up to: Cu +17.9, Ni +18.2 meV. In such a sum each counts as positive where it favours this order. In the model, parallel spins lie 18 meV per spin above this order, with the structure held.", "In the model this order is stable against every small turn, so no spiral, canting or other order lies lower.", "In a classical Monte Carlo (UppASD) it orders at 38 K, against 70 K in mean field. The Curie–Weiss temperature is −54 K for these classical spins.", "Magnons, by UppASD's linear spin-wave theory without anisotropy: their band is 36 meV wide, and long waves travel at 3.6 km/s in the fastest direction and 0.78 in the slowest.", "With the same couplings, quantum spins that all had one S would have mean-field and Curie–Weiss temperatures (S + 1)/S times as large as these classical ones. But the model's moments differ in size, and if the real spins do too, no such factor holds.", "The remaining notes are on the crystal's structure and ground state.", "The magnetic order is undecided, since the lowest states are too close to rank with confidence.", "The gap depends on the order: in r²SCAN+U and on the same k-points, another state, with a net moment of 1.0 μB per formula unit, has a gap that is 0.16 eV narrower."]}, "run_times": {"this_property": ["r²SCAN+U single point, 13 runs (spin-polarised): from 13 s (20 atoms, 60 k-points) to 59 s (40 atoms, 32 k-points) on 16 vCPUs (Intel Xeon), summing to 5.8 min.", "r²SCAN+U single point, 2 runs (20 atoms, 60 k-points, spin-polarised): 32 to 36 s each on 4 vCPUs (Intel Xeon).", "UppASD, classical Heisenberg Monte Carlo temperature scan with the model's ground state and spin waves (4 spins and 14 couplings per cell, supercells of some thousands of spins): 78 s on 16 vCPUs (AMD EPYC).", "Together these used 2.0 vCPU-hours."]}}